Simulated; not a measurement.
{"formula": "SrLa2GaN", "space_group": "P4/mmm", "property": "optical response and colour of a metal", "method": {"name": "r²SCAN+rVV10", "program": "dft", "known_error": "In our tests on 21 metals, its reflectance near 633 nm missed the measured one by 4 percentage points in the median, but by 19 to 28 in copper, TiN and AuAl₂, and in an earlier test by 38 in VN."}, "notes": ["The spectrum is that of independent particles, without local fields or spin–orbit coupling. The free electrons' damping isn't calculated, but taken as 0.1 eV. The transitions between bands are smeared by 0.1 eV, and their lifetimes, which would smooth peaks and dips, are left out.", "A reflectance is a flat surface's at normal incidence, and the colour is that of its mirror reflection in daylight. They and ε are means over polarisations. The film is free-standing and has that mean ε, and the sunlight is AM1.5G. The sphere is far smaller than the wavelength, and a value for a range is a mean over photon energy.", "r²SCAN+rVV10 misplaces the f levels of La, so the transitions from or to them are unreliable.", "The lowest plasmon is taken as the first energy at which ε₁ rises through zero with an ε₂ under 2, or under 5 if that zero is sharp. The strongest peak of energy loss can lie far higher. Over 8 eV ε₁ often grazes zero, so the plasmon can be many eV wide, and another zero could have counted. Its energy hasn't been tested against measurement."], "structure": {"cell": {"a": 5.056, "c": 5.131}, "sites": [["Sr", "1a", 0, 0, 0], ["La", "2e", 0, 0.5, 0.5], ["Ga", "1c", 0.5, 0.5, 0], ["N", "1b", 0, 0, 0.5]], "relaxed_in": "r²SCAN+rVV10", "starting_structure": "a calculated one from the Alexandria database"}, "values": {"unscreened_plasma_energy_of_free_electrons_eV": 2.29, "polarisation_of_plasmon_and_onset": "none, as they are those of the mean ε", "lowest_plasmon_eV": 10.92, "interband_onset_eV": null, "reflectance_percent": {"450 nm": 45, "550 nm": 48, "633 nm": 51, "650 nm": 51}, "permittivity_at_633_nm": {"ε1": 1.8, "ε2": 19}, "interband_ε2": {"0.5 eV": 23, "0.75 eV": 17, "1 eV": 20, "1.25 eV": 19, "1.5 eV": 16, "2 eV": 18, "3 eV": 7.8, "5 eV": 5.8}, "colour_CIELAB": {"L*": 75, "a*": 1, "b*": 4, "C*": 4}, "sunlight_absorbed_by_an_opaque_piece_percent": 52, "daylight_through_a_10_nm_film_percent": 31, "width_of_hyperbolic_range_eV": 0.0, "absorption_of_a_small_sphere_in_water_um2_per_um3": {"400 to 700 nm": 21, "700 to 1350 nm": 6.0}, "mean_interband_ε2_from_800_to_2500_nm": 19}, "ground_state": {"method": "r²SCAN+rVV10", "program": "dft", "energy_above_hull_meV_per_atom": 54, "magnetic_order": "none"}, "notes_on_the_results": {"notes": ["The mean ε₁ first rises through zero at 0.57 eV, but with an ε₂ of 22 that is too damped to count as a plasmon. The lowest zero that is sharp, or has little loss, is the plasmon at 10.92 eV. By axis, the lowest plasmons are: none under 8 eV (a zero at 0.57 eV is too damped) across c and 6.61 eV (a zero at 0.56 eV is too damped) along c.", "The mean ε₂ of the transitions between bands is already over 1 at 0.3 eV, the lowest energy that is looked at, so no onset is given. A clear window, in which it stays under 1 just above the plasmon, is looked for only where the plasmon lies under 5 eV.", "At 633 nm, depending on the polarisation, it reflects 51% across c and 53% along c, a contrast of 2 points.", "The absorption of a small sphere of it in water has no strong, clear peak between 0.5 and 5 eV, but rises to 83 μm² per μm³ by 5 eV. The sphere's plasmon needs ε₁ near −3.5 and a small ε₂.", "From 3.38 eV to 4.75 eV, ε₁ is negative for one polarisation and positive for another, and that is the widest of several such stretches. But to count as hyperbolic it has to be larger in size than ε₂ in both, and no such range is 0.05 eV wide. Within that stretch it comes nearest at 3.82 eV, where ε is 1.8 + 5.6i across c and −2.4 + 7.5i along c."]}, "run_times": {"this_property": ["r²SCAN+rVV10 single point with independent-particle optics (5 atoms, 432 k-points, 92 bands, k·p interpolation between the k-points): 52 s on 4 vCPUs (AMD EPYC)."]}}